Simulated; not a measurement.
{"property": "binding of a point defect to a dislocation", "host": "CdTe", "host_structure": "zinc-blende", "dislocation": "30° Shockley partial", "burgers_vector": "1/6⟨112⟩, 2.68 Å long", "line": "⟨110⟩", "glide_plane": "{111}", "core": "Te core", "form": "another bonding, which relaxed from the start 'glide set, with its core atoms paired along the line'", "defect": "Ag in place of Cd", "series": ["Substitutes for Cd, and its vacancy, at the 30° Shockley partial (Te core) in CdTe, by defect", "Ag in place of Cd at the dislocations of CdTe, by dislocation"], "definition": "The defect's energy in the perfect crystal less that at its best place found at the core, each over the same cell without it, so that a positive value means attraction. The defect is defined by the atoms added and removed, and may take any shape. The main value has the Fermi level 57% of the way up each method's own gap, which is about as near to the middle as the clean cores stay neutral in HSE06, and on each side the charge that HSE06 makes stable there, among those found. The cores' own bands keep their filling.", "cell": "A periodic cell of 576 atoms, 18.5 Å long along the line, has two straight dislocations of opposite sign, joined by a ribbon of intrinsic stacking fault. Each lies 22 Å from the nearest other, and the cell was strained to cancel its mean stress, except along the line. The two cores are chemically unlike, and can carry opposite charges, which shifts each one's electrostatic potential. One dislocation takes the defect.", "method": "Plane-wave PAW DFT in our DFT code, at 0 K, with no vibrations or spin–orbit coupling. Every run has a cutoff of 330 eV (the middle of its fade, and below the program's default for many elements), with our DFT code's larger frozen core for Cd and Te, and Gaussian smearing of 0.01 eV. r²SCAN relaxed the structures, at its own lattice. The values in HSE06 and a dielectric-dependent r²SCAN hybrid (13.3% exact exchange, which is 1/ε∞ in r²SCAN) are single points on those. Each supercell's energy follows our DFT code's search for lower electronic states, magnetic ones included. The reference is a perfect supercell of 576 atoms with the same length along the line. Forces are under 0.02 eV/Å, at the k-point (¼, ¼, ¼). Charged cells have Kumagai and Oba's correction, with r²SCAN's static permittivity (a mean of 10.7), and the two cells are aligned by the potential at the atoms farthest from the cores. A charge counts only where our own test finds its carriers bound to the defect, and not spread through the cell or along a core. A carrier that only a hybrid's own relaxation would trap is missed.", "search": "At the core the learned potential PET-MAD made 62 relaxations, from unlike sites and from random leaps. At each charge of the main search another learned potential relaxed 42 starts. DFT relaxed 34 structures: the lowest of those and some sites picked for their strain or bonding, and at other charges its own lowest and some with a bond opened, and some for their likeness to the crystal's best. The perfect crystal was searched likewise, with 5 in DFT.", "known_errors": "This kind of calculation missed its small check against measurements. In Si, r²SCAN binds neutral O 44% and neutral B 90% more strongly than measured, and neutral Au 53% more weakly, though measurements average over sites. A weaker check of sites, mostly against images of nitride alloys, passed with 9 of 10: in eight cases in GaN, AlN and diamond (four from one experiment) r²SCAN puts the solute on the observed side of the core, as its size alone would, and in GaN it picks the dislocation that gathers more Al, but not the one that gathers more Mg. Binding energies in other hosts, and the charge levels, are unchecked. In 15 repeats, a cell with 1.8 times the atoms changed r²SCAN's binding by 0.025 eV (3%) on average, and by up to 0.08 eV (20%) for a charged dopant in GaAs. In 5, a longer line changed it by 0.016 eV (1%) on average. In 29 random cases, two searches from different seeds, one twice as wide and neither with exchanges of atoms, gave main values within 0.05 eV in 25. For a vacancy and an interstitial in SiC they differed by 0.6 and 0.7 eV (19 and 66%). In 6 cases the energy at some charge differed by over 0.1 eV, so the other charges and the levels are less sure. On 67 bindings in 14 semiconductors, r²SCAN in VASP differed by 0.024 eV (2%) on average, and at most by 0.18 eV (43%), for Cu in InP. That leaves out five in which VASP ended in another spin state, and those in which it gave no value. In 58 tests of r²SCAN, PBEsol and RPBE on small cells, these settings gave forces within 0.5% of those at 600 eV with the default cores.", "doubts": ["A charged defect's binding here includes the electrostatic potential of a charged line, which depends on the distance to the other core, and in a real crystal on its screening.", "Some of these results are doubtful; see the notes after them."], "charge": {"at_the_core": 1, "in_the_perfect_crystal": -1}, "binding_energy_eV": {"r²SCAN": -0.26, "HSE06": -0.07, "dielectric-dependent r²SCAN hybrid": -0.28}, "agreement": "All find repulsion. They span 0.21 eV, or 103% of their mean size.", "by_charge": {"+3": {"r²SCAN at the core": "3 Te at 2.73–2.74 Å, 0.0 μB, but not stable while the clean core is neutral, so the core itself may hold these carriers", "r²SCAN in the perfect crystal": "not calculated"}, "+2": {"r²SCAN at the core": "3 Te at 2.73–2.74 Å, 1.0 μB, but not stable while the clean core is neutral, so the core itself may hold these carriers", "r²SCAN in the perfect crystal": "not calculated"}, "+1": {"r²SCAN at the core": "3 Te at 2.73–2.75 Å, 0.0 μB", "r²SCAN in the perfect crystal": "leaves holes in a band"}, "0": {"r²SCAN at the core": "4 Te at 2.77–2.84 Å, 1.0 μB", "r²SCAN in the perfect crystal": "4 Te at 2.78–2.79 Å, 1.0 μB", "binding_eV": {"r²SCAN": 0.35, "HSE06": 0.51}}, "−1": {"r²SCAN at the core": "4 Te at 2.81–2.86 Å, 0.0 μB", "r²SCAN in the perfect crystal": "4 Te at 2.79 Å, 0.0 μB", "binding_eV": {"r²SCAN": -0.16, "HSE06": -0.16}}}, "charge_levels": {"about": "Transitions between the charges that count, in eV above the perfect crystal's valence edge, so with no shallow, hydrogen-like ones. HSE06 has only the charges that r²SCAN makes stable, or nearly so, in or near its gap, at the core or in the crystal. The core's are given only within the window in which the clean core stays neutral, as judged by the clean array's bands and by opening or forming a bond to trap two carriers, with like trials of one. Here it's narrowed by a deeper trap, which separate runs found by relaxing a guest's charged form without the guest.", "r²SCAN": {"crystal's_gap": 1.17, "in_the_perfect_crystal": {"0/−1": 0.12}, "window": [0.55, 1.12], "at_the_core": {"+1/0": 0.61, "0/−1": 0.63}, "binding_eV_with_the_Fermi_level_at_the_window's_ends": [-0.03, -0.16]}, "HSE06": {"crystal's_gap": 1.52, "in_the_perfect_crystal": {"0/−1": 0.14}, "window": [0.86, 1.46], "at_the_core": {"+1/−1": 0.91}, "binding_eV_with_the_Fermi_level_at_the_window's_ends": [-0.06, -0.16]}}, "by_place": {"about": "r²SCAN's binding at each unlike place that it relaxed, with the charge −1 there and in the perfect crystal.", "columns": ["x from the core's middle (Å)", "y", "the clean site's volume (% over the crystal's)", "nearest atoms", "binding (eV)"], "rows": [[12.6, -10.7, 0.0, "4 Te at 2.79 Å", 0.01, "between the dislocations"], [2.4, 4.2, 3.2, "4 Te at 2.81–2.86 Å", -0.16], [2.5, 4.3, 1.2, "4 Te at 2.79–2.85 Å", -0.19], [-1.6, 4.2, 1.9, "4 Te at 2.79–2.87 Å", -0.2], [4.3, 0.6, -0.9, "4 Te at 2.78–2.81 Å", -0.26], [4.2, 0.5, -0.8, "4 Te at 2.73–2.85 Å", -0.39], [-4.6, 0.6, -1.1, "4 Te at 2.73–2.84 Å", -0.4], [0.6, 0.4, -3.4, "4 Te at 2.72–2.94 Å", -0.51]]}, "structures_in_r²SCAN": {"about": "Of the main states. Atoms are given in Å from the guest, with z along the line, and at the core y normal to {111}. The crystal's nearest neighbours are 2.84 Å apart. A Löwdin charge depends on its basis, and suits only a comparison of the two places.", "clean_core": {"period_ang": 9.27, "in_9.27_ang_of_line": {"rings_of_3_4_5_or_7_atoms": {"4": 1}, "atoms_without_their_four_usual_neighbours": {"Te bonded to 3 Cd": 2}}, "shortest_and_longest_bonds_ang": {"Cd–Te": [2.76, 2.94]}, "least_and_greatest_bond_angle_deg": [84, 134]}, "at_the_core": {"ang_from_the_core's_middle": 4.5, "side": "away from the extra half-plane (stretched)", "clean_site's_Voronoi_volume_percent_over_the_crystal's": -0.8, "clean_site's_neighbours": {"Te": 4}, "electron's_potential_energy_at_the_clean_site_over_the_far_atoms'_eV": 0.41, "nearest_atoms": "3 Te at 2.73–2.75 Å", "ang_off_its_site": 0.41, "host_atoms_that_moved_over_0.3_bonds": 0, "Lowdin_charge_e": 0.5, "moment_added_to_the_cell_muB": 0.0, "charge_correction_eV": 0.04, "atoms": ["Ag 0.00 0.00 0.00", "Te 0.95 -1.13 2.30", "Te -0.68 2.62 -0.37", "Te 1.02 -1.11 -2.30", "Te -3.39 -1.18 -0.19", "Cd 1.99 3.56 -0.29", "Cd 3.60 -0.18 2.26", "Cd 3.66 -0.18 -2.37", "Cd -1.97 3.60 1.93", "Cd 1.24 -3.91 -2.09", "Cd -0.19 -0.13 -4.64", "Cd -0.20 -0.13 4.68", "Cd -4.18 -0.22 2.33", "Te 3.45 2.66 2.03", "Cd 1.23 -3.92 2.56", "Cd -1.99 3.51 -2.74", "Cd -2.86 -3.95 0.43", "Te 3.47 2.67 -2.57", "Te -0.56 2.68 4.27"]}, "in_the_perfect_crystal": {"nearest_atoms": "4 Te at 2.79 Å", "ang_off_its_site": 0.0, "host_atoms_that_moved_over_0.3_bonds": 0, "Lowdin_charge_e": 0.54, "moment_added_to_the_cell_muB": 0.0, "charge_correction_eV": 0.06, "atoms": ["Ag 0.00 0.00 0.00", "Te 0.00 2.79 0.00", "Te -2.63 -0.93 0.00", "Te 1.32 -0.93 -2.28", "Te 1.32 -0.93 2.28", "Cd -3.99 -0.03 2.27", "Cd -1.31 3.77 2.27", "Cd -3.99 -0.03 -2.27", "Cd 2.62 3.77 0.00", "Cd -1.31 3.77 -2.27", "Cd -2.68 -3.73 0.00", "Cd 0.04 -0.03 -4.59", "Cd 0.04 -0.03 4.60", "Cd 3.96 -0.03 -2.33", "Cd 3.96 -0.03 2.33", "Cd 1.35 -3.73 -2.33", "Cd 1.35 -3.73 2.33"]}}, "notes_on_the_results": {"doubts": ["r²SCAN's value is between the two unlike charges that HSE06 makes stable. Between its own stable charges it's -0.16 eV."]}, "run_times": ["r²SCAN relaxation of the host alone in the dipole's cell, with a search for lower electronic states, in our DFT code (576 atoms): 81 s on one H200.", "a search of a defect's sites and shapes, with the learned potential PET-MAD, 2 runs (576 atoms): 187 to 233 s each on 16 vCPUs (AMD EPYC).", "r²SCAN relaxation of the defect in the dipole's cell, with a search for lower electronic states, in our DFT code, 34 runs (576 atoms): 90 to 194 s each on one H100.", "relaxations with a learned potential, and not DFT, 8 runs (576 atoms): 5 to 11 s each on one shared H100.", "r²SCAN relaxation of the host after the guest has left, in the dipole's cell, with a search for lower electronic states, in our DFT code, 6 runs (576 atoms): 76 to 116 s each on one H100.", "HSE06 single point of the defect in the dipole's cell, with a search for lower electronic states, in our DFT code, 5 runs (576 atoms): 195 to 204 s each on one H100.", "HSE06 single point of the host alone in the dipole's cell, with a search for lower electronic states, in our DFT code (576 atoms): 143 s on one H200.", "r²SCAN relaxation of carriers that the clean core traps, in the dipole's cell, with a search for lower electronic states, in our DFT code, 7 runs (576 atoms): 87 to 180 s each on one H100.", "HSE06 single point of carriers that the clean core traps, in the dipole's cell, with a search for lower electronic states, in our DFT code, 3 runs (576 atoms): 159 to 165 s each on one H100.", "dielectric-dependent r²SCAN hybrid single point of the defect in the dipole's cell, with a search for lower electronic states, in our DFT code (576 atoms): 269 s on one H100.", "dielectric-dependent r²SCAN hybrid single point of the host alone in the dipole's cell, with a search for lower electronic states, in our DFT code (576 atoms): 204 s on one H200.", "r²SCAN relaxation of the host alone in the perfect supercell, with a search for lower electronic states, in our DFT code (576 atoms): 61 s on one H100.", "r²SCAN relaxation of the defect in the perfect supercell, with a search for lower electronic states, in our DFT code, 5 runs (576 atoms): 89 to 184 s each on one H100.", "HSE06 single point of the defect in the perfect supercell, with a search for lower electronic states, in our DFT code, 2 runs (576 atoms): 199 to 267 s each on one H100.", "HSE06 single point of the host alone in the perfect supercell, with a search for lower electronic states, in our DFT code (576 atoms): 135 s on one H200.", "dielectric-dependent r²SCAN hybrid single point of the defect in the perfect supercell, with a search for lower electronic states, in our DFT code (576 atoms): 266 s on one H100.", "dielectric-dependent r²SCAN hybrid single point of the host alone in the perfect supercell, with a search for lower electronic states, in our DFT code (576 atoms): 201 s on one H200."]}